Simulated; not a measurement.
{"formula": "Fe2RuIr9", "space_group": "P4/mmm", "property": "magnetocrystalline anisotropy and orbital moments", "method": {"name": "r²SCAN with spin–orbit coupling, in the projected form, by second variation, summed by tetrahedra", "program": "dft", "known_error": "On 20 ferromagnetic metals in our tests, given their measured structures and orders, it had the measured easy direction for 16 and the anisotropy constant within a factor of two for 10, but another order can reverse its sign. r²SCAN has no unique form for spins that can tilt. On 60 random magnets with small cells, in the DFT code but with smearing, older PAW data and coarser k-meshes, the spin–orbit part in its multicollinear form, which we trust less, differed from the projected form's by a median of 21%, and had the other sign for 6. In the projected form, second variation came within 10% of self-consistent runs for 56 of the 58 of those that had both."}, "notes": ["With so heavy an element, second variation can be a third off a self-consistent result.", "The anisotropy is for 0 K, and includes the dipolar energy. We haven't tested the orbital moments against measurements.", "An element's sites are numbered as they come in the structure.", "The remaining notes are on the crystal's structure and ground state.", "r²SCAN puts the magnetic metals Cr, Fe and Co too low in energy beside many of their compounds, so one that has been made can seem unstable, most of all where that element is among its competing phases.", "r²SCAN can give a metal moments that are too large, or that the real one lacks, and can choose the wrong order."], "structure": {"cell": {"a": 3.81, "c": 11.477}, "sites": [["Fe", "2g", 0, 0, 0.3374], ["Ru", "1a", 0, 0, 0], ["Ir", "1c", 0.5, 0.5, 0], ["Ir", "2e", 0, 0.5, 0.5], ["Ir", "2h", 0.5, 0.5, 0.3331], ["Ir", "4i", 0, 0.5, 0.1655]], "relaxed_in": "r²SCAN", "starting_structure": "a calculated one from the Alexandria database"}, "values": {"anisotropy_constant_MJ_per_m3": 0.21, "anisotropy_energy_meV_per_magnetic_atom": 0.11, "easy_axis": "a", "hard_axis": "b", "direction_is_clear_of_the_k_point_error": false, "orbital_moments_μB": {"spins along a": {"Fe": 0.081, "Ir4": 0.025}, "spins along c": {"Fe": 0.094, "Ir4": 0.009}}}, "ground_state": {"method": "r²SCAN", "program": "dft", "energy_above_hull_meV_per_atom": 7, "magnetic_order": "antiferromagnetic"}, "notes_on_the_results": {"notes": ["In the calculated order, spins are opposed in all of the Fe–Fe pairs at 3.73 Å and in half at 3.81 Å. The real crystal's pattern can be another.", "Spin–orbit coupling is added to the collinear state by second variation. In r²SCAN the spin moments within atomic spheres are Fe ±3.27 μB.", "The easiest direction comes out as a. Spins along c cost 0.111 meV per magnetic atom more, and along b, the hardest, 1.042. The barrier between the first two is K = 0.214 MJ/m³, to within about 0.179 from the k-points and how they are summed. K is too near its error, so which direction is easier isn't settled. The order has less symmetry than the crystal, and this is for the domain whose spins are reversed by the shortest step along b and kept by that along a.", "In meV per magnetic atom, the energy along c less that along a is made of +0.271 from spin–orbit coupling in second variation with smearing, −0.186 from removing the smearing and +0.027 from the dipolar fields between the atoms (without a sample's shape). Half the change in each element's spin–orbit energy is Fe −0.163, Ru +0.145, Ir −0.081. That splits what two elements cause together equally between them, and would add up to the first part if second order were exact. Here the shares add up to −0.099, which is far from it, so they are at best a rough guide to which element causes the anisotropy.", "Orbital moments are means over a site's atoms, projected on orthogonalised (Löwdin) atomic orbitals, in second variation, and positive where parallel to the atom's spin.", "The dipolar part is summed over the spin density of the run without spin–orbit coupling. It leaves out each atom's field on itself, taking an atom to be all the points that lie nearest to it.", "In its projected form, r²SCAN sees the spin density only along the direction that is being tested, so a tilt of the spins away from that direction has no exchange field.", "The finest k-mesh has 4,374 points. The directions' energies are summed on it by tetrahedra, which have no smearing but converge more slowly with the k-mesh. The density, the spin and orbital moments and the elements' shares have a Gaussian smearing of 0.1 eV. The PAW data and the cutoff, of 627 eV, are the defaults of the DFT code."]}, "run_times": {"this_property": ["r²SCAN single point (24 atoms, 162 k-points, spin-polarised): 2.5 min on 16 vCPUs (Intel Xeon).", "NumPy and SciPy, dipolar sum over the spin density: 19 s on 16 vCPUs (Intel Xeon).", "r²SCAN single point with force-theorem magnetic anisotropy, continued from the converged state, 2 runs (24 atoms, 162 k-points, spin-polarised): 17 min (1,296-point k-mesh for the non-self-consistent bands) and 26 min (4,374-point k-mesh for the non-self-consistent bands) on 16 vCPUs (Intel Xeon).", "Together these used 12 vCPU-hours."]}}